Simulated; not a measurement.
{"formula": "Y2Pd2Sn", "space_group": "Immm", "property": "plasma frequency and Fermi velocity", "method": {"name": "r²SCAN", "program": "The DFT code and BoltzTraP2 26.3.1", "known_error": "In our tests on 28 metals, its plasma frequencies missed the measured ones by 13% in the median and were mostly too high, most of all in the magnets Fe and FeSn, at 1.7 and 2.6 times the measured."}, "notes": ["BoltzTraP2 interpolated the bands from 2158 irreducible k-points. The sums over the Fermi surface are at 300 K, without spin–orbit coupling. The plasma frequency is Drude's, unscreened. All electrons are taken to have one mean free path λ, which isn't calculated. Correlations that make electrons heavier are left out."], "caution": "The crystal's structure or ground state is in some doubt; see the notes after the results.", "values": {"plasma_frequency_eV": 3.1, "rms_fermi_velocity_1e5_m_per_s": 4.77, "resistivity_times_mean_free_path_1e-16_ohm_m2": 26.2, "lowest_plasma_frequency_eV": 2.16, "highest_plasma_frequency_eV": 3.64, "resistivity_times_mean_free_path_along_best_axis_1e-16_ohm_m2": 19.2, "resistivity_times_mean_free_path_along_worst_axis_1e-16_ohm_m2": 45.0}, "structure": {"cell": {"a": 4.541, "b": 5.885, "c": 8.228}, "sites": [["Y", "4i", 0, 0, 0.2958], ["Pd", "4g", 0, 0.2746, 0], ["Sn", "2b", 0, 0.5, 0.5]], "relaxed_in": "r²SCAN", "starting_structure": "a calculated one from the Alexandria database"}, "ground_state": {"method": "r²SCAN", "program": "dft", "energy_above_hull_meV_per_atom": 19, "magnetic_order": "none"}, "notes_on_the_results": {"notes": ["The plasma frequency is 3.64 eV along c, 3.30 along a and 2.16 along b, with a root mean square of 3.10. On their own k-mesh, these sums have 0.35 states per eV and atom at the Fermi level.", "The resistivity times λ is 19.2 × 10⁻¹⁶ Ω m² along c, 24.9 along a and 45.0 along b, with a harmonic mean of 26.2.", "The remaining notes are on the crystal's structure and ground state.", "The crystal lies 19 meV per atom above another structure of this formula, one built by analogy with a form of Ce₂Pd₂Sn, in space group P4/mbm."]}, "run_times": {"this_property": ["r²SCAN single point with band energies, 5 runs (5 atoms, 576 k-points): from 10 s (bands at 298 k-points) to 28 s (bands at 320 k-points) on 4 vCPUs, summing to 87 s.", "r²SCAN single point with band energies, 2 runs (5 atoms, 576 k-points): 11 s (bands at 766 k-points) and 21 s (bands at 2,158 k-points) on 16 vCPUs (Intel Xeon).", "BoltzTraP2, band interpolation and Boltzmann transport, 4 runs (5 atoms, 4 bands): from 5 s (115 irreducible k-points) to 22 s (2,158 irreducible k-points) on 4 vCPUs (Intel Xeon), summing to 37 s.", "Together these used 17 vCPU-minutes."]}}